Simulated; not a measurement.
{"material": "amorphous SiO₂/largely crystalline HfO₂ with an oxide layer of 75% Bi and 25% La", "family": "dipole layers between amorphous silica and largely crystalline hafnia", "design": {"dopant": "La", "codopant": "Bi", "share": 75}, "added_cations_1e14_per_cm2": {"Bi": 5.44, "La": 1.81}, "method": "Learned potentials made this structure. NEP89 quenched the two films, and PET-MAD relaxed them, and then, with every mass set to 25 u, melted the middle of the stack at 5000 K, held it at 3200 K for 4.5 ps, cooled it to 1400 K in 9 ps and then to 100 K, and relaxed it. r²SCAN at 500 eV (PAW, Γ point, dipole correction) then relaxed it for up to 12 steps, towards 0.12 eV/Å. Atoms tagged 0 stayed where the potentials put them, and those tagged 2 moved as one body. The undoped stacks' and crystalline oxides' values were calculated beforehand in the DFT code, with the same PAW files. A threshold shift is the vacuum step of a blank, which is the same stack with a layer of HfO₂, less this stack's.", "check_against_measurements": "This method missed its check: for six elements, differences between mean shifts were 0.32 V off, where 0.25 was allowed and predicting no change gives 0.44. That supports a large change's direction, and not its size. The other quantities are unchecked. No measured shift was compared for Bi.", "limits": "There is no silicon channel, gate metal or fixed charge, and the layer was put at the interface by hand. The potentials have no explicit long-range electrostatics. PET-MAD's energies favour large dipoles more than r²SCAN's do, so it probably exaggerates differences between layers. The slab's free faces can set its gap. The melt's height is fixed by an assumed volume for each oxide, which the added thickness mostly repeats.", "note": "This is one small glass. Its step scatters from glass to glass by 0.6 to 1.2 V, depending on the layer, so only the mean of many is a prediction. A state's shares are as the DFT code divides it among the atoms, and another division would give other shares.", "zero_of_the_shifts": "The blank only adds HfO₂ to HfO₂, which should shift nothing, yet its vacuum step lies 0.26 ± 0.05 V from that of the stack with no layer, for an unknown cause. So the zero of these shifts is unsure by about that much, and those from the blank were mostly more negative than the measured ones.", "threshold_shift_of_all_cells_V": {"mean": -0.705, "standard_error": 0.06, "cells": 126, "mean_from_the_stack_with_no_layer": -0.448}, "r2SCAN": {"vacuum_step_hafnia_less_silica_eV": -0.508, "slab_gap_eV": 3.072, "highest_filled_state_shares": {"O": 0.95, "Si": 0.0, "Hf": 0.05, "Bi": 0.0, "La": 0.0}, "lowest_empty_state_shares": {"O": 0.45, "Si": 0.01, "Hf": 0.05, "Bi": 0.44, "La": 0.04}, "threshold_shift_V": -1.167, "largest_force_left_eV_per_angstrom": 0.172, "dopants": {"Bi": {"effective_coordination_number": 3.58, "oxygen_bond_angstrom": 2.197, "share_of_its_oxygens_on_Si": 0.33, "share_of_its_oxygens_on_Hf": 0.67}, "La": {"effective_coordination_number": 4.99, "oxygen_bond_angstrom": 2.406, "share_of_its_oxygens_on_Si": 0.1, "share_of_its_oxygens_on_Hf": 1.0}}, "Si_O_Si_bridges": 44, "oxygens_on_one_Si": 8, "O_O_bonds": 0}, "structure_from_the_learned_potentials": {"cell_angstrom": [10.5, 10.5, 30.0], "elements": "O O O Si O O O Si Si Si O O O O Si O O O O O O O O O O Si Si O O O Si Si O Si O O Si O O O Si Si Si O Si O O Si O O O O O O O O Si O Si O O Si Si O Si O Si Si O Si O O O Hf O O Hf O O Hf O O O Hf O O Hf Hf Hf O O Hf Hf O O O Hf Hf O O O O O O O Hf O Hf Hf Hf O O O O O O O Hf O O Hf O O Hf O Hf O O O Hf Hf O Hf O O O O O O O O Hf Hf O O O Bi O O O O O O La O Bi Bi Bi O Bi Bi O La O", "tags": "10011101101011011000001010011010111000100000101001110010001011000011011122122111111212222111221121222212211112121222111122112111111121211222212111111111111111111111", "positions_angstrom": [[1.768, 7.331, 13.488], [8.244, 7.063, 5.337], [1.873, 1.411, 7.157], [4.806, 5.991, 13.062], [5.632, 5.959, 11.658], [2.402, 6.295, 10.336], [1.326, 9.439, 7.426], [7.169, 5.639, 11.257], [9.857, 2.797, 9.715], [7.905, 9.722, 8.633], [8.311, 9.526, 12.072], [9.821, 8.393, 6.616], [5.756, 9.592, 12.279], [5.65, 5.285, 14.271], [4.308, 3.884, 6.546], [2.563, 1.058, 11.596], [5.796, 3.13, 10.155], [9.495, 9.501, 8.962], [7.973, 9.884, 5.422], [5.726, 4.216, 5.822], [7.394, 2.097, 5.69], [3.8, 10.243, 7.651], [4.748, 7.527, 13.638], [7.485, 3.846, 7.739], [8.137, 6.759, 11.917], [7.238, 3.66, 6.126], [0.405, 1.994, 6.906], [0.637, 2.614, 10.66], [6.807, 1.38, 11.909], [1.698, 5.361, 7.893], [0.781, 8.614, 13.474], [2.68, 9.256, 8.273], [3.177, 3.552, 10.695], [2.251, 9.98, 11.376], [7.352, 5.699, 9.641], [7.784, 0.582, 7.752], [1.443, 4.853, 6.362], [3.001, 4.612, 5.851], [2.098, 5.892, 18.552], [8.394, 4.509, 5.348], [8.338, 4.94, 8.597], [3.43, 1.327, 7.546], [1.965, 6.646, 8.832], [0.536, 7.417, 8.889], [8.354, 8.097, 12.85], [4.382, 4.26, 8.15], [9.539, 4.37, 9.541], [0.031, 8.687, 8.018], [7.431, 8.528, 7.594], [2.317, 9.677, 9.802], [3.404, 5.253, 12.988], [8.208, 0.093, 18.462], [0.649, 3.451, 6.269], [0.347, 5.81, 5.559], [6.977, 9.951, 9.934], [4.195, 2.248, 6.459], [9.213, 5.822, 5.874], [9.158, 5.789, 7.501], [7.114, 2.706, 11.007], [9.852, 1.128, 6.026], [0.867, 9.509, 12.091], [2.055, 2.584, 11.454], [8.248, 0.815, 6.198], [3.086, 7.684, 8.213], [8.273, 8.459, 6.179], [10.147, 2.132, 8.301], [4.546, 9.112, 13.226], [4.311, 3.322, 9.515], [3.798, 1.894, 9.018], [6.979, 10.276, 11.532], [3.342, 9.127, 12.166], [7.488, 4.098, 11.806], [9.161, 1.034, 22.387], [5.238, 9.871, 23.088], [6.689, 8.042, 19.131], [3.964, 2.728, 24.285], [5.437, 6.192, 22.775], [5.637, 0.591, 18.823], [9.537, 7.871, 22.009], [3.106, 4.842, 20.2], [5.612, 9.603, 21.072], [8.09, 8.008, 16.575], [2.594, 2.886, 19.716], [2.857, 7.754, 24.031], [7.54, 5.306, 16.015], [1.069, 4.404, 22.592], [5.331, 2.658, 22.745], [7.791, 0.992, 23.923], [0.4, 6.401, 22.575], [4.556, 2.132, 16.538], [4.47, 4.241, 18.692], [6.255, 4.143, 19.634], [2.617, 4.407, 23.894], [3.418, 9.709, 24.48], [8.938, 3.846, 22.148], [7.097, 6.998, 21.707], [10.499, 2.602, 22.852], [1.283, 1.205, 19.592], [6.036, 8.14, 23.576], [6.886, 5.979, 24.272], [3.823, 4.312, 22.249], [6.352, 4.377, 22.368], [5.392, 2.558, 20.528], [8.751, 9.513, 23.885], [1.163, 8.349, 23.122], [0.517, 3.156, 16.587], [0.314, 5.34, 16.213], [7.057, 0.492, 20.317], [9.438, 4.078, 20.229], [8.012, 7.613, 23.446], [1.694, 1.59, 15.611], [9.16, 2.661, 24.404], [7.978, 2.464, 19.854], [1.486, 2.737, 24.457], [1.588, 6.163, 24.336], [1.141, 0.746, 22.916], [0.219, 2.531, 20.73], [8.398, 7.549, 20.244], [9.859, 3.841, 18.235], [4.961, 5.893, 20.535], [10.248, 9.842, 22.323], [3.891, 7.782, 22.373], [2.019, 6.486, 20.962], [4.268, 2.088, 18.538], [6.175, 0.048, 24.663], [6.498, 6.905, 15.344], [2.794, 0.723, 18.36], [8.368, 9.57, 20.853], [7.354, 1.157, 16.25], [5.022, 7.952, 20.19], [8.448, 2.001, 17.783], [0.877, 9.841, 20.388], [7.923, 4.305, 23.77], [10.022, 5.933, 20.64], [6.454, 0.93, 22.358], [3.417, 8.415, 19.216], [7.848, 5.39, 19.542], [6.685, 2.744, 24.253], [9.316, 6.038, 23.782], [3.841, 0.932, 22.409], [4.042, 6.02, 24.294], [1.559, 7.808, 19.428], [2.716, 1.128, 24.056], [6.822, 3.341, 17.816], [9.902, 7.964, 18.866], [9.24, 2.856, 15.931], [2.557, 10.066, 16.132], [2.373, 4.03, 15.95], [1.776, 3.182, 12.921], [8.451, 2.187, 10.245], [7.269, 8.114, 14.012], [9.804, 7.95, 13.507], [1.399, 8.29, 17.323], [6.212, 9.774, 17.018], [5.21, 7.74, 16.47], [9.698, 9.297, 17.185], [3.22, 2.672, 14.632], [1.542, 5.681, 12.159], [0.121, 1.486, 17.959], [9.035, 5.876, 17.374], [2.262, 6.217, 16.438], [4.317, 10.002, 14.548], [6.599, 3.173, 15.495], [0.981, 9.495, 14.808]]}, "structure_after_r2SCAN": {"cell_angstrom": [10.5, 10.5, 30.0], "elements": "O O O Si O O O Si Si Si O O O O Si O O O O O O O O O O Si Si O O O Si Si O Si O O Si O O O Si Si Si O Si O O Si O O O O O O O O Si O Si O O Si Si O Si O Si Si O Si O O O Hf O O Hf O O Hf O O O Hf O O Hf Hf Hf O O Hf Hf O O O Hf Hf O O O O O O O Hf O Hf Hf Hf O O O O O O O Hf O O Hf O O Hf O Hf O O O Hf Hf O Hf O O O O O O O O Hf Hf O O O Bi O O O O O O La O Bi Bi Bi O Bi Bi O La O", "tags": "10011101101011011000001010011010111000100000101001110010001011000011011122122111111212222111221121222212211112121222111122112111111121211222212111111111111111111111", "positions_angstrom": [[2.041, 7.494, 13.561], [8.244, 7.063, 5.337], [1.873, 1.411, 7.157], [5.034, 6.108, 13.178], [5.812, 6.061, 11.746], [2.39, 6.269, 10.333], [1.326, 9.439, 7.426], [7.278, 5.659, 11.238], [9.924, 2.828, 9.713], [7.905, 9.722, 8.633], [8.488, 9.512, 11.987], [9.821, 8.393, 6.616], [5.974, 9.658, 12.408], [5.958, 5.475, 14.369], [4.308, 3.884, 6.546], [2.652, 1.144, 11.577], [5.858, 3.086, 10.133], [9.495, 9.501, 8.962], [7.973, 9.884, 5.422], [5.726, 4.216, 5.822], [7.394, 2.097, 5.69], [3.8, 10.243, 7.651], [4.774, 7.649, 13.582], [7.485, 3.846, 7.739], [8.388, 6.728, 11.724], [7.238, 3.66, 6.126], [0.405, 1.994, 6.906], [0.72, 2.687, 10.637], [6.954, 1.398, 11.928], [1.698, 5.361, 7.893], [0.939, 8.667, 13.477], [2.68, 9.256, 8.273], [3.275, 3.608, 10.691], [2.364, 10.073, 11.314], [7.32, 5.668, 9.616], [7.784, 0.582, 7.752], [1.443, 4.853, 6.362], [3.001, 4.612, 5.851], [2.612, 5.733, 18.3], [8.394, 4.509, 5.348], [8.338, 4.94, 8.597], [3.43, 1.327, 7.546], [1.965, 6.646, 8.832], [0.536, 7.417, 8.889], [8.576, 8.041, 12.692], [4.382, 4.26, 8.15], [9.546, 4.387, 9.536], [0.031, 8.687, 8.018], [7.431, 8.528, 7.594], [2.259, 9.774, 9.747], [3.661, 5.29, 13.119], [8.588, 0.272, 18.197], [0.649, 3.451, 6.269], [0.347, 5.81, 5.559], [7.003, 9.966, 9.951], [4.195, 2.248, 6.459], [9.213, 5.822, 5.874], [9.158, 5.789, 7.501], [7.187, 2.71, 10.986], [9.852, 1.128, 6.026], [1.059, 9.586, 12.125], [2.131, 2.67, 11.461], [8.248, 0.815, 6.198], [3.086, 7.684, 8.213], [8.273, 8.459, 6.179], [10.147, 2.132, 8.301], [4.617, 9.169, 13.085], [4.36, 3.312, 9.506], [3.798, 1.894, 9.018], [7.132, 10.29, 11.545], [3.591, 9.217, 11.86], [7.545, 4.101, 11.81], [9.776, 1.173, 22.082], [5.853, 10.009, 22.783], [6.95, 8.166, 18.913], [4.579, 2.867, 23.98], [6.052, 6.33, 22.47], [6.007, 0.76, 18.491], [10.13, 7.998, 21.628], [3.741, 4.895, 19.973], [5.965, 9.792, 20.714], [8.421, 8.3, 16.359], [3.244, 2.924, 19.511], [3.472, 7.892, 23.727], [8.253, 5.451, 15.77], [1.684, 4.543, 22.287], [5.946, 2.797, 22.44], [8.406, 1.13, 23.618], [1.015, 6.539, 22.27], [5.193, 2.017, 16.103], [5.053, 4.358, 18.375], [6.883, 4.281, 19.275], [3.232, 4.546, 23.59], [4.033, 9.847, 24.175], [9.579, 4.059, 21.826], [7.747, 7.024, 21.458], [11.114, 2.741, 22.547], [1.805, 1.374, 19.283], [6.652, 8.278, 23.272], [7.501, 6.117, 23.967], [4.438, 4.45, 21.944], [6.967, 4.515, 22.063], [6.025, 2.683, 20.208], [9.366, 9.651, 23.58], [1.778, 8.488, 22.817], [1.07, 3.115, 16.206], [1.0, 5.198, 15.676], [7.405, 0.666, 19.997], [10.043, 4.274, 19.902], [8.627, 7.752, 23.142], [2.159, 1.524, 15.261], [9.775, 2.8, 24.1], [8.524, 2.7, 19.507], [2.101, 2.876, 24.152], [2.203, 6.301, 24.031], [1.756, 0.884, 22.612], [0.8, 2.736, 20.392], [8.67, 7.821, 19.896], [10.424, 3.989, 17.852], [5.536, 6.041, 20.22], [10.864, 9.98, 22.018], [4.506, 7.92, 22.068], [2.739, 6.543, 20.738], [4.747, 2.279, 18.145], [6.79, 0.187, 24.358], [7.001, 7.034, 15.441], [3.232, 0.939, 17.895], [8.645, 9.711, 20.612], [7.948, 1.285, 15.898], [5.212, 8.116, 19.943], [8.955, 2.163, 17.49], [1.243, 10.176, 20.133], [8.538, 4.443, 23.465], [10.886, 6.059, 20.162], [7.069, 1.068, 22.053], [3.597, 8.476, 18.935], [8.469, 5.556, 19.188], [7.3, 2.882, 23.948], [9.931, 6.176, 23.478], [4.456, 1.07, 22.104], [4.657, 6.158, 23.989], [1.849, 7.486, 19.09], [3.332, 1.266, 23.751], [7.337, 3.47, 17.418], [10.303, 8.156, 18.691], [9.739, 2.975, 15.582], [2.783, 10.03, 15.958], [3.08, 3.814, 16.054], [1.91, 3.319, 12.903], [8.53, 2.196, 10.248], [7.449, 7.961, 13.806], [10.025, 7.879, 13.348], [1.657, 7.812, 16.986], [6.534, 10.11, 16.612], [5.579, 7.994, 16.281], [10.049, 9.459, 17.03], [3.811, 2.607, 14.495], [1.759, 5.719, 12.308], [0.579, 1.608, 17.657], [9.906, 5.949, 16.964], [2.913, 6.129, 16.185], [4.256, 10.163, 14.312], [7.387, 3.343, 15.048], [0.981, 9.586, 14.799]]}, "run_times": ["melt and quench of 2 cells with the learned potential PET-MAD, 64 runs (164 atoms): 2,636 to 8,797 s each on 4 vCPUs (AMD EPYC, Intel Xeon).", "r²SCAN relaxation, 127 runs (164 atoms): 116 to 1,249 s each on 16 vCPUs (AMD EPYC, Intel Xeon).", "HSE06 single point, 4 runs (164 atoms): 659 to 1,110 s each on 16 vCPUs (Intel Xeon)."]}